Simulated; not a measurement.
{"formula": "YbPtZn", "space_group": "Pnma", "property": "relaxed structure and formation energy", "method": {"name": "r²SCAN", "program": "dft", "known_error": "On alloys and other crystals with few anions or none in our tests, it missed measured formation enthalpies by 0.05 eV per atom and volumes by 1.5% on average. Its competing phases and elements may have used any of our builds. Put on one zero, their energies agreed within 0.13 meV per atom in nine of ten, but about one magnetic run in fifty ended in another state."}, "notes": ["The values with spin–orbit coupling rest on a further run, with no atom moved. All the others leave it out.", "The hull is built from a list of measured and predicted phases of these elements, in the same method. Most of those were relaxed by a learned potential and then loosely by DFT, which in a few left the potential's cell as it was.", "In our tests the cohesive energies of 22 transition metals missed by 0.4 eV per atom on average, and a compound carries its elements' errors in proportion.", "The states at the Fermi level are averaged over about 0.1 eV.", "The formation energy is relative to fcc Yb, fcc Pt and hcp Zn.", "Our list of phases has no other structure of this formula, so none was compared.", "r²SCAN binds trivalent Yb too weakly, by about 0.6 eV for each Yb atom beyond its usual error, and divalent YbCl₂ by 0.4, in our tests against measurement. It also puts Yb's filled 4f levels too high, which narrows the gap of a compound of divalent Yb or closes it."], "caution": "Some of these results are doubtful; see the notes after them.", "structure": {"cell": {"a": 6.936, "b": 4.197, "c": 7.872}, "sites": [["Yb", "4c", 0.0243, 0.25, 0.1879], ["Pt", "4c", 0.2716, 0.25, 0.8862], ["Zn", "4c", 0.1522, 0.25, 0.5704]], "relaxed_in": "r²SCAN", "before_relaxation": {"source": "a calculated one from the Materials Project", "space_group": "Pnma", "cell": {"a": 7.094, "b": 4.183, "c": 7.927}, "sites": [["Yb", "4c", 0.0238, 0.25, 0.1865], ["Pt", "4c", 0.274, 0.25, 0.8847], ["Zn", "4c", 0.15, 0.25, 0.5725]]}}, "values": {"formation_energy_eV_per_atom": -0.985, "energy_above_hull_meV_per_atom": 0, "cohesive_energy_eV_per_atom": 4.04, "band_gap_eV": 0.0, "states_at_fermi_level_per_eV_per_atom": 0.65, "unenhanced_sommerfeld_coefficient_mJ_per_K2_per_mol_of_atoms": 1.54, "density_g_per_cm3": 12.57, "volume_Å3_per_atom": 19.09, "magnetic_order": "none", "formation_energy_with_spin_orbit_eV_per_atom": -0.983, "band_gap_with_spin_orbit_eV": 0.0, "states_at_fermi_level_with_spin_orbit_per_eV_per_atom": 1.42, "dimensions_of_bonding": 3, "is_polar": false, "nearest_neighbours_Å": {"Pt–Zn": 2.6, "Yb–Pt": 2.93}, "neighbours": {"Yb": "5 Pt (1 at 2.93, 2 at 2.97 and 2 at 2.99 Å), 6 Zn at 3.09 to 3.29 Å and 4 Yb (2 at 3.60 and 2 at 3.64 Å)", "Pt": "4 Zn (2 at 2.60, 1 at 2.62 and 1 at 2.66 Å) and 5 Yb (1 at 2.93, 2 at 2.97 and 2 at 2.99 Å)", "Zn": "4 Pt (2 at 2.60, 1 at 2.62 and 1 at 2.66 Å), 6 Yb at 3.09 to 3.29 Å and 2 Zn at 3.18 Å"}, "lowest_mixture_of_other_formulas": [{"formula": "Yb2Pt2Zn", "space_group": "Immm", "share_of_atoms": 0.729, "formation_energy_eV_per_atom": -1.081, "structure_is_from": "OQMD"}, {"formula": "YbPt2Zn4", "space_group": "P4_2/mnm", "share_of_atoms": 0.146, "formation_energy_eV_per_atom": -0.688, "structure_is_by_analogy": true}, {"formula": "YbZn5", "space_group": "P6/mmm", "share_of_atoms": 0.125, "formation_energy_eV_per_atom": -0.3, "structure_is_by_analogy": true}], "energy_above_that_mixture_meV_per_atom": -59}, "notes_on_the_results": {"notes": ["DFT reaches this structure both by itself and after a learned potential has taken the relaxation's first steps. No distortion of lower symmetry was looked for, except any that an order of spins or orbitals brings, so the crystal may be unstable against one.", "The relaxed crystal is itself among the listed phases, one from the Materials Project, and the Materials Project or the COD lists a sample in its space group.", "No lower state came from starting with parallel or opposed spins.", "Spin–orbit coupling's change in the states at the Fermi level is so large that it may come from a sharp peak in the density of states, and is then unreliable."]}, "run_times": {"relaxation_and_ground_state": ["r²SCAN single point, 2 runs (12 atoms, 54 k-points, spin-polarised): 66 s each on 4 vCPUs (AMD EPYC).", "r²SCAN relaxation (12 atoms, 160 k-points, 7 steps): 19 s on 16 vCPUs (AMD EPYC).", "r²SCAN relaxation (12 atoms, 60 k-points, 4 steps): 16 s on 4 vCPUs (AMD EPYC).", "r²SCAN single point, 6 runs (12 atoms, 144 k-points, light settings): from 19 s to 49 s (spin-polarised) on 4 vCPUs (AMD EPYC), summing to 3.4 min.", "r²SCAN single point, 4 runs: from 11 s (12 atoms, 144 k-points, spin-polarised, light settings) to 28 s (24 atoms, 72 k-points, spin-polarised, light settings) on 16 vCPUs (AMD EPYC), summing to 70 s.", "r²SCAN single point with band energies (12 atoms, 224 k-points, bands at 184 k-points): 14 s on 16 vCPUs (AMD EPYC).", "r²SCAN single point with density of states (12 atoms, 108 k-points, 864-point k-mesh for the density of states): 15 s on 16 vCPUs (AMD EPYC).", "r²SCAN+SOC single point with density of states (12 atoms, 108 k-points, 864-point k-mesh for the density of states): 56 s on 16 vCPUs (AMD EPYC).", "Together these used 70 vCPU-minutes."]}}